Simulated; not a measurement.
{"fragment": "RuO(C2H5)F3", "formula": "RuC2H5OF3", "face": "Ru(0001)", "about": "Part of a network of reactions for the thermal atomic layer deposition of Ru on itself. The slab was cut from the crystal at rev-vdW-DF2's lattice (a = 2.711, c = 4.276 Å), and is 6.4 Å thick, with its lowest 50% of atoms held. In rev-vdW-DF2's tests of this slab with Cl, CO and an adatom, a finer k-mesh than the energies' moved an energy of adsorption by up to 0.01 eV (0.5%), a wider cell (where the site was the same) by 0.01 eV (0.6%), and more held layers by 0.07 eV (3.3%), where the percentages are of those energies' mean size.", "method": "Plane-wave PAW DFT. rev-vdW-DF2 made the structures and vibrations, from starts that learned potentials proposed, and r²SCAN+rVV10, optB88-vdW and RPBE are single points on those structures. optB88-vdW is close kin to rev-vdW-DF2, so their agreement shows little, and RPBE has no dispersion, so it binds large fragments too weakly. A star marks what is adsorbed. Each fragment is alone in its cell on a clean face, where a film that grows is crowded and rough. Energies are electronic, with no zero-point energy unless they say so. The slab is Ru64, with its lowest 32 atoms held, in a cell of 1.02 nm² by 25 Å, with a dipole correction. Its k-mesh is 2×2 shifted for structures and 3×3 shifted for energies, which are extrapolated from a Gaussian smearing of 0.2 eV. Each energy had a search for lower electronic states. rev-vdW-DF2's also tested for a magnet, and the other methods have spin only where it found one. Free molecules and solids were relaxed in rev-vdW-DF2 too, in cells and meshes of their own, and each method has one cutoff for them and the slab. Atoms count as bonded within 1.22 times the sum of their covalent radii plus 0.1 Å, and hollows of different stacking aren't told apart. Wavenumbers are with the slab held still, so by the reduced mass the stretch of a bond to one of its atoms is too low, by up to about half where that atom is much the lighter.", "search": "The learned potential PET-MAD relaxed 112 starts, which were made by docking it at random sites. It then tried 96 changes to the lowest. Another learned potential relaxed 144 more starts. DFT relaxed 5 of the proposed structures.", "known_errors": ["Against 9 binding energies of H, O and small molecules on Ru, Rh and Ir, derived from measurements, the mean absolute error was 0.33 eV (29% of the mean size) in rev-vdW-DF2, 0.49 (43%) in r²SCAN+rVV10, 0.33 (29%) in optB88-vdW and 0.29 (25%) in RPBE. In rev-vdW-DF2, all of them were too strong. RPBE's error is mostly that of NH₃ and two alkanes, which it binds too weakly or not at all. In rev-vdW-DF2, 7 differences between them of over 0.2 eV (0.61 on average) were 25% off, and 100% had the right sign. So rev-vdW-DF2 missed our pass mark (0.2 eV and 25%, with differences under 50% off and 85% right in sign). Trends between faces are barely tested. No measured case had a halogen, a precursor or a large ligand, or was on Mo or a compound.", "In all 26 whole reactions that were checked against tabulated enthalpies (of metal halides, carbonyls and RuO₄), all four methods put the way from the gaseous precursor to the film too far uphill, by a mean 1.6 to 1.9 eV a molecule (47% to 57% of the mean size). Their spread doesn't show this error, and how it's shared among the steps is unknown.", "A random 75 early fragments were searched again, about three times as hard and from another seed. In rev-vdW-DF2 that found a state over 0.1 eV lower (3% of a mean formation energy) in 6 of them, by at most 0.8 eV. The larger ones among them had had about 50 to 65 starts on PET-MAD, where later ones have 112."], "first_starts_that_became_something_else_on_PET-MAD": {"RuO(C2H5)F2* + F*": 18, "Ru(C2H5)F3* + O*": 8, "RuO(C2H5)F* + 2 F*": 1}, "formation_energy_eV": {"reaction": "Ru(solid) + 2 CH4(g) + 3 HF(g) + H2O(g) → RuO(C2H5)F3* + 4 H2(g)", "rev-vdW-DF2": 0.99, "r²SCAN+rVV10": 0.52, "optB88-vdW": 0.67, "RPBE": 3.05, "range": "2.53 eV, 193% of their mean size (0.47 eV without RPBE)", "signs": "agree"}, "in_rev-vdW-DF2": {"bonded": "Ru to 3 Ru; C to 1 Ru; H to 1 Ru; F to 1 Ru (×2); O to 2 Ru", "bonds_to_the_slab_Å": {"Ru1–Ru(s)": [2.45, 2.62, 2.68], "C2–Ru(s)": [2.34], "H4–Ru(s)": [1.81], "F9–Ru(s)": [2.04], "F11–Ru(s)": [2.11], "O12–Ru(s)": [2.02, 2.11]}, "own_bonds_Å": {"Ru1–C2": 2.04, "C2–H4": 1.22, "C2–C5": 1.52, "Ru1–F9": 2.35, "Ru1–F10": 1.91, "Ru1–F11": 2.05, "Ru1–O12": 2.09}, "bader_charge_e": -1.57, "bader_charges_e": {"Ru1": 1.18, "C2": -0.23, "C5": 0.03, "F9": -0.63, "F10": -0.56, "F11": -0.6, "O12": -0.86}, "work_function_eV": {"clean": 5.3, "with_it": 5.85}, "d_band_centre_of_the_bonded_atoms_when_clean_eV": -1.46, "largest_move_of_a_slab_atom_Å": 0.12, "wavenumbers_cm-1": "59 77 94 123 135 164 168 181 194 201 215 272 290 301 305 331 402 440 487 531 574 594 919 984 1003 1080 1218 1347 1407 1419 1515 1689 2915 2936 2976 3007", "poses_and_their_eV_above_it_on_the_structures_mesh": [["Ru to 3 Ru; C to 1 Ru; H to 1 Ru; F to 1 Ru (×2); O to 2 Ru", 0.0], ["Ru to 3 Ru; F to 1 Ru (×3); O to 3 Ru", 0.12], ["Ru to 3 Ru; F to 1 Ru (×3); O to 3 Ru", 0.14]], "structure_Å": "Ru1 0.00 0.00 2.02; C2 0.20 1.98 2.44; H3 -0.77 2.27 2.89; H4 0.25 2.87 1.60; C5 1.39 2.27 3.34; H6 1.44 3.34 3.60; H7 1.29 1.69 4.27; H8 2.34 1.99 2.87; F9 -0.02 -2.34 1.98; F10 -0.30 -0.30 3.87; F11 1.99 -0.47 2.18; O12 -1.99 0.37 1.53; Ru(s) 1.69 -0.55 0.09; Ru(s) 0.28 1.86 0.10; Ru(s) -1.17 -0.56 -0.06; Ru(s) 0.23 -2.86 0.03; Ru(s) -2.44 1.83 0.07"}, "run_times": ["a search for a fragment's poses with the learned potential PET-MAD (76 atoms): 616 s on 16 vCPUs (AMD EPYC).", "relaxations with a learned potential, and not DFT (76 atoms): 46 s on one shared H100.", "rev-vdW-DF2 relaxation of a slab, 6 runs (64 to 76 atoms): 29 to 689 s each on 16 vCPUs (AMD EPYC, Intel Xeon).", "rev-vdW-DF2 single point on a slab, with a search for lower electronic states, 3 runs (64 to 76 atoms): 18 to 795 s each on 16 vCPUs (AMD EPYC, Intel Xeon).", "r²SCAN+rVV10 single point on a slab, with a search for lower electronic states, 2 runs (64 to 76 atoms): 115 to 227 s each on 16 vCPUs (AMD EPYC, Intel Xeon).", "optB88-vdW single point on a slab, with a search for lower electronic states, 2 runs (64 to 76 atoms): 35 to 99 s each on 16 vCPUs (AMD EPYC, Intel Xeon).", "RPBE single point on a slab, with a search for lower electronic states, 2 runs (64 to 76 atoms): 31 to 65 s each on 16 vCPUs (AMD EPYC).", "rev-vdW-DF2 force constants of an adsorbate by finite differences in the DFT code, 2 runs (76 atoms): 558 to 638 s each on 16 vCPUs (AMD EPYC)."]}